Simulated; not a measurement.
{"material": "amorphous Ga₂₉Ge₂₉In₂₉Zn₁₃ oxide", "nominal_atomic_percent": {"Ga": 11.24, "Ge": 11.24, "In": 11.24, "O": 61.24, "Zn": 5.04}, "how_its_cells_were_made": "The learned potential PET-MAD-S 1.6 cooled 6 melts of about 98 atoms (starting temperature 3300 to 3700 K) at 73 to 81 K/ps, with its pressure corrected to DFT's, to 45% of their starting temperature, and then to 300 K in a few ps. VASP, in r²SCAN+rVV10 without spin, then relaxed each glass's atoms and volume at 0 K. Springs kept the hot anions from pairing. So fast a quench leaves more disorder than a real glass has, and the composition may really crystallise or unmix.", "cell": "Number 4 of 6. One cell's values scatter about the glass's.", "atoms_in_the_cell": {"Ga": 11, "Ge": 11, "In": 11, "O": 60, "Zn": 5}, "structure": {"method": "A learned potential's quench, last relaxed in r²SCAN+rVV10 by our DFT code.", "cubic_cell_side_angstrom": 10.815, "positions_angstrom": {"Ga": [[0.81, 2.76, 6.99], [2.06, 8.56, 9.1], [6.06, 4.67, 7.51], [8.03, 10.57, 6.46], [10.04, 7.2, 10.02], [3.46, 3.92, 9.02], [10.11, 9.65, 3.8], [1.16, 5.51, 8.06], [6.66, 0.69, 0.94], [4.21, 10.53, 2.15], [6.33, 1.36, 8.67]], "Ge": [[4.42, 9.95, 9.89], [10.22, 6.54, 2.41], [0.22, 10.38, 6.74], [0.62, 1.29, 2.54], [3.05, 1.73, 4.46], [6.51, 3.43, 2.94], [6.8, 9.45, 3.72], [9.99, 5.29, 5.37], [2.36, 5.5, 0.71], [6.07, 3.91, 10.64], [8.92, 2.8, 1.3]], "In": [[4.89, 9.63, 6.78], [4.31, 4.96, 5.25], [1.8, 7.77, 6.09], [3.55, 2.48, 1.0], [4.86, 6.94, 9.81], [9.04, 2.42, 4.67], [7.92, 7.15, 7.45], [7.23, 6.22, 4.48], [0.98, 2.58, 10.13], [9.15, 4.14, 9.26], [1.5, 8.67, 1.41]], "O": [[2.2, 6.96, 8.11], [8.02, 4.04, 2.24], [6.05, 10.39, 2.41], [5.27, 3.52, 6.34], [4.05, 8.62, 8.6], [0.59, 5.98, 6.26], [4.72, 0.46, 0.46], [6.42, 5.67, 10.76], [7.72, 5.11, 8.11], [4.87, 0.2, 8.48], [1.15, 1.03, 6.75], [6.05, 6.19, 6.24], [9.49, 10.15, 7.53], [7.77, 3.29, 10.59], [0.62, 8.3, 10.33], [9.58, 6.27, 0.72], [4.57, 5.36, 8.42], [0.37, 9.32, 5.29], [8.41, 4.43, 5.01], [8.25, 1.22, 1.59], [1.35, 9.33, 7.6], [3.19, 9.12, 2.55], [5.7, 4.85, 3.53], [6.91, 2.18, 4.06], [5.96, 7.9, 3.76], [2.95, 6.31, 4.5], [5.81, 2.75, 1.4], [1.41, 1.25, 4.1], [8.45, 7.81, 9.37], [8.44, 6.62, 2.86], [5.72, 8.83, 10.49], [2.57, 4.21, 1.9], [3.57, 8.73, 5.58], [10.19, 3.46, 0.3], [1.18, 6.43, 1.65], [10.52, 2.76, 8.51], [8.96, 6.83, 5.7], [10.13, 2.47, 2.78], [10.59, 3.53, 5.7], [6.49, 10.28, 5.25], [0.14, 10.47, 2.31], [7.21, 0.42, 9.99], [3.33, 6.91, 0.36], [7.18, 1.33, 7.05], [1.82, 4.74, 10.0], [1.56, 1.62, 1.11], [2.13, 3.96, 7.56], [3.83, 1.4, 2.85], [9.29, 0.42, 5.1], [2.96, 2.25, 9.71], [5.77, 3.08, 9.03], [10.73, 5.37, 3.7], [4.3, 4.22, 10.8], [10.32, 5.81, 8.82], [2.74, 9.73, 10.47], [8.42, 9.26, 3.32], [0.02, 8.11, 2.9], [4.08, 0.91, 5.57], [2.9, 3.47, 4.62], [6.94, 9.09, 7.46]], "Zn": [[1.83, 4.87, 3.61], [5.82, 1.77, 5.65], [7.69, 6.08, 1.23], [7.4, 9.39, 9.44], [3.99, 7.89, 3.89]]}}, "density": {"method": "The volume that VASP's r²SCAN+rVV10 gave after the learned potential's quench.", "known_error": "It was 4% from the measured density (root mean square) in 45 oxide glasses and dense films.", "g_per_cm3": 5.4}, "thermal_conductivity": {"method": "Calculated by the harmonic theory of Allen and Feldman, in r²SCAN+rVV10 without spin, by our plane-wave PAW DFT code. That relaxed the cell's atoms again at its volume, to 0.003 eV/Å, and found its force constants by perturbation theory, at 500 eV and Γ. They were interpolated to 4×4×4 wavevectors, with the long-ranged forces of the Born charges. A mode's diffusivity sums its couplings to the others by the heat flux, and we gave that sum's delta function a Gaussian's standard deviation of 1.1 meV, which is four spacings of the lower half of the modes. The modes have Bose–Einstein statistics, and the structure is frozen at every temperature. Anharmonicity, the long free paths of sound waves, any electrons' heat and a film's interfaces are left out.", "known_error": "It usually reads low, and it failed its check on films. For about 55 bulk oxide glasses at room temperature, it gave a median 0.8 of the measured value, and 0.65 to 1.1 for eight in ten. About a quarter of those were measured as diffusivities, which we multiplied by our own heat capacities. For 19 oxide and nitride films the median was 0.8 too, but that range was 0.5 to 1.6, and it predicted the changes between one laboratory's films no better than assuming none. In–Zn and In–Ga–Zn oxides read 0.45 to 0.75, and no oxide of Hf or Zr could be checked. Other temperatures are nearly unchecked, and the cold values can be much lower still, as Si₃N₄'s was at 100 K.", "at_300_k_w_per_m_k": 0.684, "along_x_y_and_z_at_300_k_w_per_m_k": [0.717, 0.642, 0.692], "by_temperature_w_per_m_k": {"100 K": 0.388, "150 K": 0.507, "200 K": 0.588, "250 K": 0.644, "300 K": 0.684, "400 K": 0.733, "500 K": 0.761, "600 K": 0.777}}, "dielectric_response": {"method": "Perturbation theory in r²SCAN+rVV10 by our DFT code, on a shifted 2×2×2 mesh, with the ions' part from the harmonic modes at Γ. One soft mode can dominate that part in a cell.", "known_error": "These weren't themselves checked against measurements. In 356 oxide cells both constants were a median 2% above those of a method in VASP, whose static constant erred by about 25% against measured oxides. That one was 1.6 to 1.8 times too high for five of nine films with much La or Zr, and only 0.4 to 0.6 of the four highest measured constants, those of Nb₂O₅, SrTa₂O₆, LaLuO₃ and a bismuth borate.", "electronic_dielectric_constant": 3.66, "static_dielectric_constant": 12.7, "mean_born_charges_e": {"Ga": 2.93, "Ge": 3.46, "In": 3.22, "O": -1.94, "Zn": 2.11}}, "run_times": ["r²SCAN+rVV10 relaxation, perturbation theory with a field and Allen–Feldman sums in our DFT code (98 atoms): 585 s on 16 vCPUs (AMD EPYC)."]}